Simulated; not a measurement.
{"material": "amorphous SiO₂/largely crystalline HfO₂ with an oxide layer of 75% Mo and 25% Pb", "family": "dipole layers between amorphous silica and largely crystalline hafnia", "design": {"dopant": "Mo", "codopant": "Pb", "share": 25}, "added_cations_1e14_per_cm2": {"Mo": 5.44, "Pb": 1.81}, "method": "Learned potentials made this structure. NEP89 quenched the two films, and PET-MAD relaxed them, and then, with every mass set to 25 u, melted the middle of the stack at 5000 K, held it at 3200 K for 4.5 ps, cooled it to 1400 K in 9 ps and then to 100 K, and relaxed it. r²SCAN at 500 eV (PAW, Γ point, dipole correction) then relaxed it for up to 12 steps, towards 0.12 eV/Å. Atoms tagged 0 stayed where the potentials put them, and those tagged 2 moved as one body. The undoped stacks' and crystalline oxides' values were calculated beforehand in the DFT code, with the same PAW files. A threshold shift is the vacuum step of a blank, which is the same stack with a layer of HfO₂, less this stack's.", "check_against_measurements": "This method missed its check: for six elements, differences between mean shifts were 0.32 V off, where 0.25 was allowed and predicting no change gives 0.44. That supports a large change's direction, and not its size. The other quantities are unchecked. No measured shift was compared for Mo. No measured shift was compared for Pb.", "limits": "There is no silicon channel, gate metal or fixed charge, and the layer was put at the interface by hand. The potentials have no explicit long-range electrostatics. PET-MAD's energies favour large dipoles more than r²SCAN's do, so it probably exaggerates differences between layers. The slab's free faces can set its gap. The melt's height is fixed by an assumed volume for each oxide, which the added thickness mostly repeats.", "note": "This is one small glass. Its step scatters from glass to glass by 0.6 to 1.2 V, depending on the layer, so only the mean of many is a prediction. A state's shares are as the DFT code divides it among the atoms, and another division would give other shares.", "zero_of_the_shifts": "The blank only adds HfO₂ to HfO₂, which should shift nothing, yet its vacuum step lies 0.26 ± 0.05 V from that of the stack with no layer, for an unknown cause. So the zero of these shifts is unsure by about that much, and those from the blank were mostly more negative than the measured ones.", "threshold_shift_of_all_cells_V": {"mean": -0.467, "standard_error": 0.072, "cells": 124, "mean_from_the_stack_with_no_layer": -0.209}, "r2SCAN": {"vacuum_step_hafnia_less_silica_eV": -0.631, "slab_gap_eV": 2.456, "highest_filled_state_shares": {"O": 0.95, "Si": 0.0, "Hf": 0.05, "Pb": 0.0, "Mo": 0.0}, "lowest_empty_state_shares": {"O": 0.38, "Si": 0.0, "Hf": 0.04, "Pb": 0.01, "Mo": 0.57}, "threshold_shift_V": -0.659, "largest_force_left_eV_per_angstrom": 0.117, "dopants": {"Mo": {"effective_coordination_number": 4.3, "oxygen_bond_angstrom": 1.815, "share_of_its_oxygens_on_Si": 0.04, "share_of_its_oxygens_on_Hf": 0.65}, "Pb": {"effective_coordination_number": 4.52, "oxygen_bond_angstrom": 2.457, "share_of_its_oxygens_on_Si": 0.0, "share_of_its_oxygens_on_Hf": 0.56}}, "Si_O_Si_bridges": 46, "oxygens_on_one_Si": 4, "O_O_bonds": 0}, "structure_from_the_learned_potentials": {"cell_angstrom": [10.5, 10.5, 30.0], "elements": "O O O Si O Si Si Si Si O O O Si O O Si O O Si O Si O O Si O Si O Si O Si O O O O O Si O O Si O Si O O O O O O Si O O O O O O O Si O Si Si Si Si O Si O O O O O Si O O O O Hf O Hf Hf O O O O O O O O O Hf Hf O O O Hf O Hf O O O O Hf O Hf O O O Hf O Hf Hf O O O O Hf Hf Hf O Hf Hf O Hf O O O Hf Hf Hf O O O Hf O Hf O O O O O O O O Hf O O O O Pb O Mo O Mo O O O O Mo O O O O O Pb Mo O O O O Mo O O O Mo O", "tags": "1010011110010111110000110000100011111101010100100001000111101011010101002212212212222111212111222221221121112122122111121111221212211121211112221111111111111111111111111111", "positions_angstrom": [[3.33, 5.42, 9.684], [8.64, 5.703, 7.299], [2.38, 9.888, 8.938], [5.654, 4.928, 6.489], [6.681, 10.021, 8.598], [6.083, 0.988, 8.828], [0.756, 4.067, 11.961], [3.678, 6.8, 10.46], [1.844, 4.944, 9.056], [6.353, 4.644, 7.935], [8.553, 8.902, 7.18], [1.003, 2.449, 12.013], [1.719, 0.686, 8.28], [7.393, 3.309, 11.731], [7.573, 5.967, 11.467], [9.655, 9.546, 11.273], [4.816, 0.87, 9.837], [0.575, 10.325, 11.325], [2.967, 1.622, 5.711], [2.766, 3.223, 5.4], [8.082, 9.222, 8.678], [2.188, 3.916, 7.768], [7.715, 7.771, 9.401], [0.422, 1.409, 10.932], [8.873, 7.211, 5.152], [7.969, 4.474, 8.146], [9.904, 9.843, 5.14], [2.728, 4.519, 6.353], [9.308, 1.735, 10.934], [0.227, 0.651, 5.681], [0.451, 7.987, 6.521], [4.494, 1.259, 5.217], [1.588, 6.479, 19.292], [9.101, 9.904, 9.739], [8.526, 4.466, 9.636], [2.934, 8.417, 9.052], [1.175, 1.601, 9.506], [5.601, 8.445, 13.917], [8.563, 2.838, 5.758], [4.86, 1.858, 16.082], [8.208, 5.837, 5.728], [7.18, 1.95, 9.506], [2.876, 1.287, 7.305], [6.68, 0.753, 11.71], [8.455, 3.114, 7.372], [5.592, 3.574, 5.624], [0.365, 6.927, 15.417], [9.53, 8.482, 5.967], [0.432, 0.506, 7.296], [6.58, 5.996, 5.681], [1.726, 0.815, 5.018], [2.261, 7.656, 10.368], [4.114, 5.325, 6.615], [0.811, 6.047, 8.307], [7.326, 1.817, 5.342], [7.913, 7.451, 10.97], [4.566, 9.58, 11.788], [5.023, 0.585, 11.414], [5.247, 8.22, 12.351], [1.43, 6.865, 7.055], [7.705, 1.882, 11.024], [1.761, 5.754, 5.904], [8.314, 4.555, 11.239], [1.147, 4.427, 10.408], [8.563, 4.352, 5.072], [4.479, 6.868, 11.881], [5.712, 1.647, 7.456], [4.454, 7.92, 9.486], [5.797, 2.002, 5.885], [9.423, 7.931, 11.38], [2.737, 7.598, 7.686], [9.898, 2.016, 5.377], [8.262, 3.002, 23.168], [9.736, 10.001, 24.553], [3.638, 6.037, 18.25], [9.737, 3.001, 24.553], [1.898, 8.251, 23.45], [6.949, 8.154, 21.326], [0.531, 4.749, 24.92], [3.011, 6.501, 23.165], [9.089, 3.243, 20.25], [5.732, 6.503, 22.971], [8.59, 1.252, 24.981], [3.339, 4.751, 24.979], [8.26, 6.504, 23.169], [1.412, 4.706, 13.286], [4.76, 3.008, 20.178], [2.904, 8.025, 19.117], [0.531, 8.252, 24.923], [6.717, 6.498, 19.238], [5.731, 10.001, 22.972], [5.81, 10.04, 20.847], [1.418, 3.418, 19.097], [0.433, 6.62, 20.898], [0.485, 3.0, 22.965], [5.779, 1.251, 24.928], [3.013, 3.001, 23.164], [8.591, 8.253, 24.982], [4.485, 3.0, 24.555], [1.654, 1.295, 21.342], [7.148, 1.252, 23.457], [3.338, 1.252, 24.978], [5.78, 0.675, 14.151], [0.023, 9.659, 15.973], [7.15, 4.752, 23.455], [7.416, 2.682, 15.588], [5.505, 6.434, 20.907], [0.74, 10.007, 20.758], [0.482, 10.0, 22.966], [6.982, 5.018, 21.372], [0.483, 6.502, 22.966], [8.592, 4.754, 24.98], [8.153, 8.013, 19.56], [7.146, 8.252, 23.458], [1.9, 4.749, 23.45], [3.345, 8.488, 17.197], [0.853, 4.815, 15.233], [7.325, 9.761, 13.705], [6.581, 3.082, 19.43], [4.482, 10.001, 24.556], [4.329, 4.865, 20.843], [8.113, 4.531, 17.56], [1.181, 4.745, 21.352], [7.868, 4.736, 19.616], [1.899, 1.252, 23.449], [9.736, 6.502, 24.552], [9.81, 8.514, 20.578], [5.78, 4.75, 24.925], [9.25, 6.154, 19.935], [4.483, 6.5, 24.555], [5.734, 3.0, 22.971], [8.083, 1.452, 19.522], [1.793, 8.184, 21.304], [4.573, 1.002, 20.406], [3.338, 8.251, 24.977], [4.541, 8.276, 20.271], [0.53, 1.252, 24.92], [7.155, 1.075, 21.298], [8.932, 7.945, 17.553], [9.956, 0.88, 20.019], [0.496, 2.892, 20.806], [3.01, 10.001, 23.165], [8.259, 10.002, 23.168], [5.778, 8.251, 24.93], [0.694, 5.205, 17.343], [0.925, 1.226, 17.075], [5.553, 9.591, 16.345], [8.816, 3.415, 16.34], [6.83, 1.124, 17.805], [4.198, 8.248, 15.608], [9.255, 2.08, 17.622], [2.643, 1.461, 14.682], [1.774, 9.646, 19.119], [4.584, 6.571, 15.611], [4.197, 1.926, 14.156], [9.294, 4.761, 15.175], [6.826, 8.349, 11.839], [2.686, 4.392, 16.338], [3.84, 3.454, 18.493], [4.176, 1.637, 12.274], [5.059, 4.359, 16.621], [2.262, 4.817, 18.143], [2.983, 8.519, 14.467], [7.336, 9.87, 19.418], [8.842, 10.128, 12.538], [8.397, 8.23, 14.657], [9.678, 8.155, 15.918], [0.208, 2.934, 15.741], [7.887, 0.151, 15.422], [4.369, 3.63, 14.225], [6.319, 0.714, 16.201], [9.692, 4.499, 12.034]]}, "structure_after_r2SCAN": {"cell_angstrom": [10.5, 10.5, 30.0], "elements": "O O O Si O Si Si Si Si O O O Si O O Si O O Si O Si O O Si O Si O Si O Si O O O O O Si O O Si O Si O O O O O O Si O O O O O O O Si O Si Si Si Si O Si O O O O O Si O O O O Hf O Hf Hf O O O O O O O O O Hf Hf O O O Hf O Hf O O O O Hf O Hf O O O Hf O Hf Hf O O O O Hf Hf Hf O Hf Hf O Hf O O O Hf Hf Hf O O O Hf O Hf O O O O O O O O Hf O O O O Pb O Mo O Mo O O O O Mo O O O O O Pb Mo O O O O Mo O O O Mo O", "tags": "1010011110010111110000110000100011111101010100100001000111101011010101002212212212222111212111222221221121112122122111121111221212211121211112221111111111111111111111111111", "positions_angstrom": [[3.323, 5.43, 9.705], [8.64, 5.703, 7.299], [2.381, 9.885, 8.929], [5.654, 4.928, 6.489], [6.681, 10.021, 8.598], [6.086, 0.991, 8.828], [0.765, 4.076, 11.95], [3.679, 6.815, 10.475], [1.848, 4.946, 9.056], [6.353, 4.644, 7.935], [8.553, 8.902, 7.18], [1.016, 2.459, 12.008], [1.719, 0.686, 8.28], [7.395, 3.311, 11.72], [7.6, 5.972, 11.464], [9.668, 9.554, 11.26], [4.819, 0.876, 9.834], [0.586, 10.333, 11.316], [2.967, 1.622, 5.711], [2.766, 3.223, 5.4], [8.082, 9.222, 8.678], [2.188, 3.916, 7.768], [7.728, 7.768, 9.394], [0.432, 1.417, 10.931], [8.873, 7.211, 5.152], [7.969, 4.474, 8.146], [9.904, 9.843, 5.14], [2.728, 4.519, 6.353], [9.32, 1.743, 10.918], [0.227, 0.651, 5.681], [0.451, 7.987, 6.521], [4.494, 1.259, 5.217], [1.578, 6.536, 19.26], [9.114, 9.905, 9.722], [8.528, 4.462, 9.633], [2.934, 8.416, 9.052], [1.189, 1.606, 9.504], [5.639, 8.497, 13.91], [8.563, 2.838, 5.758], [4.94, 1.988, 16.036], [8.208, 5.837, 5.728], [7.189, 1.956, 9.491], [2.876, 1.287, 7.305], [6.699, 0.755, 11.682], [8.455, 3.114, 7.372], [5.592, 3.574, 5.624], [0.427, 7.023, 15.419], [9.53, 8.482, 5.967], [0.432, 0.506, 7.296], [6.58, 5.996, 5.681], [1.726, 0.815, 5.018], [2.263, 7.668, 10.374], [4.114, 5.325, 6.615], [0.811, 6.047, 8.307], [7.326, 1.817, 5.342], [7.936, 7.455, 10.964], [4.59, 9.601, 11.784], [5.042, 0.606, 11.414], [5.278, 8.248, 12.354], [1.43, 6.865, 7.055], [7.718, 1.89, 11.007], [1.761, 5.754, 5.904], [8.323, 4.553, 11.237], [1.133, 4.427, 10.392], [8.563, 4.352, 5.072], [4.481, 6.904, 11.892], [5.712, 1.647, 7.456], [4.451, 7.92, 9.484], [5.797, 2.002, 5.885], [9.446, 7.937, 11.365], [2.737, 7.598, 7.686], [9.898, 2.016, 5.377], [8.252, 3.071, 23.142], [9.725, 10.07, 24.527], [3.624, 6.154, 18.167], [9.727, 3.07, 24.527], [1.888, 8.32, 23.424], [6.954, 8.223, 21.296], [0.521, 4.818, 24.894], [3.001, 6.57, 23.139], [9.104, 3.317, 20.224], [5.722, 6.572, 22.945], [8.58, 1.322, 24.955], [3.329, 4.82, 24.953], [8.25, 6.573, 23.143], [1.429, 4.756, 13.244], [4.743, 3.077, 20.038], [2.883, 8.109, 19.135], [0.52, 8.321, 24.898], [6.72, 6.568, 19.209], [5.721, 10.07, 22.946], [5.807, 10.102, 20.811], [1.518, 3.505, 19.106], [0.429, 6.685, 20.873], [0.475, 3.07, 22.939], [5.769, 1.32, 24.902], [3.003, 3.07, 23.139], [8.581, 8.322, 24.956], [4.475, 3.069, 24.529], [1.651, 1.365, 21.312], [7.138, 1.322, 23.431], [3.328, 1.321, 24.952], [5.827, 0.76, 14.122], [0.062, 9.755, 15.974], [7.14, 4.821, 23.429], [7.45, 2.781, 15.541], [5.518, 6.493, 20.882], [0.725, 10.085, 20.728], [0.472, 10.069, 22.94], [6.992, 5.094, 21.342], [0.473, 6.571, 22.94], [8.582, 4.823, 24.954], [8.156, 8.083, 19.551], [7.136, 8.322, 23.432], [1.89, 4.819, 23.424], [3.43, 8.681, 17.255], [0.891, 4.904, 15.198], [7.35, 9.797, 13.714], [6.592, 3.155, 19.396], [4.472, 10.07, 24.53], [4.343, 4.923, 20.749], [8.089, 4.623, 17.528], [1.186, 4.816, 21.333], [7.875, 4.811, 19.589], [1.889, 1.321, 23.423], [9.726, 6.571, 24.527], [9.807, 8.582, 20.568], [5.77, 4.82, 24.899], [9.254, 6.225, 19.915], [4.473, 6.569, 24.529], [5.724, 3.07, 22.945], [8.086, 1.53, 19.53], [1.802, 8.25, 21.258], [4.603, 1.066, 20.296], [3.328, 8.32, 24.951], [4.532, 8.338, 20.272], [0.52, 1.321, 24.895], [7.165, 1.135, 21.272], [8.992, 8.019, 17.554], [9.964, 0.953, 19.964], [0.509, 2.972, 20.787], [3.0, 10.071, 23.14], [8.249, 10.071, 23.143], [5.768, 8.32, 24.904], [0.685, 5.243, 17.323], [0.989, 1.374, 17.009], [5.672, 9.698, 16.316], [8.835, 3.535, 16.311], [6.939, 1.222, 17.753], [4.213, 8.499, 15.641], [9.341, 2.232, 17.578], [2.702, 1.726, 14.658], [1.733, 9.707, 19.08], [4.352, 6.784, 15.48], [4.284, 2.067, 14.13], [9.317, 4.886, 15.168], [6.846, 8.351, 11.819], [2.694, 4.506, 16.26], [3.9, 3.575, 18.338], [4.21, 1.674, 12.266], [5.051, 4.628, 16.492], [2.274, 4.906, 18.095], [3.056, 9.063, 14.547], [7.318, 9.935, 19.383], [8.851, 10.134, 12.518], [8.43, 8.303, 14.682], [9.732, 8.247, 15.927], [0.225, 3.035, 15.651], [7.96, 0.282, 15.352], [4.54, 3.763, 14.122], [6.406, 0.86, 16.148], [9.696, 4.481, 12.035]]}, "run_times": ["melt and quench of 2 cells with the learned potential PET-MAD, 64 runs (172 atoms): 2,298 to 9,386 s each on 4 vCPUs (AMD EPYC, Intel Xeon).", "r²SCAN relaxation, 128 runs (172 atoms): 112 to 1,208 s each on 16 vCPUs (AMD EPYC, Intel Xeon).", "HSE06 single point, 4 runs (172 atoms): 526 to 946 s each on 16 vCPUs (AMD EPYC, Intel Xeon)."]}